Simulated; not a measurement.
{"formula": "AgInF5", "space_group": "Immm", "property": "altermagnetism and spin splitting", "method": {"name": "r²SCAN", "program": "dft", "known_error": "Its classing of a given order agreed with a second analysis for all 137 antiferromagnets in our tests, so it is as sure as the calculated order and structure."}, "notes": ["These values belong to the calculated collinear order, which may well not be the real one, and another order would have others.", "The remaining notes are on the crystal's structure and ground state.", "r²SCAN can choose the wrong magnetic order, or give one to a crystal that really has none."], "caution": "The crystal's structure or ground state is in some doubt; see the notes after the results.", "values": {"is_altermagnet": false, "largest_spin_moment_within_a_sphere_μB": 0.56}, "structure": {"cell": {"a": 4.082, "b": 6.689, "c": 8.209}, "sites": [["Ag", "2a", 0, 0, 0], ["In", "2c", 0.5, 0.5, 0], ["F", "2d", 0.5, 0, 0.5], ["F", "4h", 0, 0.307, 0.5], ["F", "4i", 0, 0, 0.2462]], "relaxed_in": "r²SCAN", "starting_structure": "a calculated one from the Alexandria database"}, "ground_state": {"method": "r²SCAN", "program": "dft", "energy_above_hull_meV_per_atom": 74, "magnetic_order": "antiferromagnetic"}, "notes_on_the_results": {"notes": ["In the calculated order, spins are opposed in all of the Ag–Ag pairs at 4.08 Å and in half at 5.67 Å. The real crystal's pattern can be another.", "It isn't an altermagnet, since a translation takes one spin's atoms to the other's, which makes the two spins' bands the same at every k-point. None of the orders that were searched is one.", "The remaining notes are on the crystal's structure and ground state.", "Without a U, the gap in r²SCAN of a compound with moments on an open d shell can be several times too narrow."]}}